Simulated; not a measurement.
{"step": "CH2CHCCH* → CHCHCCH* + H*", "face": "hexagonal MoSi₂(10-11)", "about": "Part of a network of reactions for the thermal atomic layer deposition of MoSi2 on itself. The slab was cut from the crystal at rev-vdW-DF2's lattice (a = 4.612, c = 6.600 Å), and is 6.8 Å thick, with its lowest 45% of atoms held and Si outermost. In rev-vdW-DF2 it had the lowest surface energy, by only 0.7%, of 24 endings of 6 low-index faces that aren't polar, each in its smallest cell, at chemical potentials midway between those of the film's equilibria with its two neighbouring solids. In rev-vdW-DF2's tests of this slab with Cl, CO and an adatom, a finer k-mesh than the energies' moved an energy of adsorption by up to 0.02 eV (1.5%), a wider cell (where the site was the same) by 0.02 eV (1.3%), and more held layers by 0.03 eV (2.0%), where the percentages are of those energies' mean size. The solid MoSi2 of a cycle's reactions is the usual form, against which this one's static energy is +0.028 eV an atom in rev-vdW-DF2. The film is taken to be this form of the crystal, though it may grow in another, or be amorphous.", "method": "Plane-wave PAW DFT in our DFT code. rev-vdW-DF2 made the structures and vibrations, from starts that learned potentials proposed, and r²SCAN+rVV10, optB88-vdW and RPBE are single points on those structures. optB88-vdW is close kin to rev-vdW-DF2, so their agreement shows little, and RPBE has no dispersion, so it binds large fragments too weakly. A star marks what is adsorbed. Each fragment is alone in its cell on a clean face, where a film that grows is crowded and rough. Energies are electronic, with no zero-point energy unless they say so. The slab is Mo18Si42, with its lowest 27 atoms held, in a cell of 1.07 nm² by 22.5 Å, with a dipole correction. Its k-mesh is 2×2 shifted for structures and 3×3 for energies, which are extrapolated from a Gaussian smearing of 0.2 eV. Each energy had a search for lower electronic states. rev-vdW-DF2's also tested for a magnet, and the other methods have spin only where it found one. Wavenumbers are with the slab held still, so by the reduced mass the stretch of a bond to one of its atoms is too low, by up to about half where that atom is much the lighter. Reactants and products are each at their lowest found, and apart, from runs that aren't among those timed here. Free molecules and solids were relaxed in rev-vdW-DF2 too, in cells and meshes of their own, and each method has one cutoff for them and the slab. Atoms count as bonded within 1.22 times the sum of their covalent radii plus 0.1 Å, and hollows of different stacking aren't told apart.", "search": "The learned potential PET-MAD began 18 scans and 40 guesses with the bonds half made, and refined the lowest, which it also tried at 24 other places. Another learned potential climbed from 32 copies of the lowest tops. DFT tried 1 of the lowest paths, and a lower one may exist. Moves between sites and conformers are taken to be faster than the step. One calculator jumped between all these structures, which is the likely cause of any warning on its trajectory's energy.", "known_errors": ["Against 15 barriers of small molecules on Ru, Rh, Ir and NiAl, derived from measurements (three are those of functionals that match molecular beams, one of them RPBE), the mean absolute error was 0.41 eV (46% of the mean size) in rev-vdW-DF2, 0.50 (55%) in r²SCAN+rVV10, 0.35 (39%) in optB88-vdW and 0.16 (18%) in RPBE. On average rev-vdW-DF2 put the 7 from the gas 0.56 eV (77%) too low, the 5 splittings on the surface 0.29 eV (31%) too low and the 3 recombinations 0.28 eV (22%) too high. In rev-vdW-DF2, 29 differences between them of over 0.2 eV (0.87 on average) were 58% off, and 86% had the right sign. So rev-vdW-DF2 missed our pass mark (0.2 eV and 25%, with differences under 50% off and 85% right in sign). RPBE met it. Trends between faces are barely tested. No measured case had a halogen, a precursor or a large ligand, or was on Mo or a silicide.", "A random 162 steps were searched again on PET-MAD alone, about three times as hard and from another seed. In rev-vdW-DF2 its top was over 0.1 eV lower (about 14% of a typical barrier) in 24, and that much higher in 11. Only 10 of the lower ones were converged saddles that lead to the products, and those were at most 0.5 eV lower.", "As a test of the program alone, VASP made r²SCAN+rVV10 single points on the same structures for 1099 steps of smaller fragments without spin. Its barriers differed from our DFT code's by a mean 0.004 eV (0.6% of their mean size), and by at most 0.03."], "outcome": "The top is a saddle that was converged on DFT's forces, with a negative curvature along its mode. DFT relaxations from its two sides gave the structures before and after it. Those could stop at 0.05 eV/Å, so either may be a shelf and no true minimum.", "top_above_the_reactants_eV": {"rev-vdW-DF2": 1.14, "r²SCAN+rVV10": 1.16, "optB88-vdW": 1.2, "RPBE": 1.29, "range": "0.15 eV, 13% of their mean size (0.06 eV without RPBE)"}, "top_above_the_free_molecule_eV": {"rev-vdW-DF2": -2.44, "r²SCAN+rVV10": -2.81, "optB88-vdW": -2.19, "RPBE": -1.13, "range": "1.68 eV, 78% of their mean size (0.62 eV without RPBE)", "signs": "agree"}, "reaction_energy_eV": {"rev-vdW-DF2": 0.11, "r²SCAN+rVV10": 0.02, "optB88-vdW": 0.1, "RPBE": 0.26, "range": "0.24 eV, 196% of their mean size (0.09 eV without RPBE)", "signs": "too near zero to tell"}, "rates": {"about": "By transition-state theory, at kT/h over the highest in free energy of the top and the two sides, with no tunnelling, diffusion or count of equivalent paths. Where two fragments meet, a constant is per site, and is to be multiplied by both coverages. The adsorbate's atoms vibrate harmonically on a rigid slab, with imaginary modes and those under 50 cm⁻¹ raised to that, which understates the entropy of what is loosely bound.", "°C": [200, 300, 400], "forward": {"rev-vdW-DF2_zero_point_change_to_the_top_eV": -0.14, "rev-vdW-DF2_prefactor_over_the_top_at_300_°C_per_s": "7.1e+12", "log10_rate_constant_per_s": {"rev-vdW-DF2": [2.2, 4.1, 5.4], "r²SCAN+rVV10": [1.9, 3.9, 5.2], "optB88-vdW": [1.5, 3.5, 5.0], "RPBE": [0.6, 2.8, 4.3], "range": [1.6, 1.3, 1.1], "range_without_RPBE": [0.7, 0.6, 0.4]}}, "backward": {"rev-vdW-DF2_zero_point_change_to_the_top_eV": -0.04, "rev-vdW-DF2_prefactor_over_the_top_at_300_°C_per_s": "8.2e+12", "log10_rate_constant_per_s": {"rev-vdW-DF2": [2.3, 4.2, 5.6], "r²SCAN+rVV10": [1.2, 3.3, 4.7], "optB88-vdW": [1.6, 3.6, 5.0], "RPBE": [2.4, 4.2, 5.6], "range": [1.2, 0.9, 0.9], "range_without_RPBE": [1.1, 0.9, 0.9]}}, "from_the_gas": {"about": "Of an ideal gas that is trapped at every collision, and then either leaves or takes this step, on 15 sites a nm².", "collisions_per_site_and_s_at_10_Pa": [11000.0, 10000.0, 9400.0], "log10_chance_per_collision": {"rev-vdW-DF2": [0.0, 0.0, 0.0], "r²SCAN+rVV10": [0.0, 0.0, 0.0], "optB88-vdW": [0.0, 0.0, 0.0], "RPBE": [0.0, 0.0, 0.0], "range": [0.0, 0.0, 0.0], "range_without_RPBE": [0.0, 0.0, 0.0]}}}, "in_rev-vdW-DF2": {"apart": {"CH2CHCCH*": "C to 1 Mo and 1 Si (×2); C to 1 Si (×2)", "CHCHCCH*": "C to 2 Si; C to 1 Mo and 1 Si (×2); C to 1 Mo", "H*": "H to 1 Mo and 1 Si"}, "along_the_path": {"before": {"eV_against_the_top_on_the_structures_mesh": -0.06, "parting_C6–H8_Å": 1.22, "bonded": "C to 2 Si; C to 1 Mo and 1 Si (×2); C to 1 Mo; H to 1 Mo"}, "top": {"eV_against_the_top_on_the_structures_mesh": 0.0, "parting_C6–H8_Å": 1.45, "bonded": "C to 2 Si; C to 1 Mo and 1 Si (×2); C to 1 Mo; H to 1 Mo"}, "after": {"eV_against_the_top_on_the_structures_mesh": -0.8, "parting_C6–H8_Å": 2.75, "bonded": "C to 2 Si; C to 1 Mo and 1 Si (×2); C to 1 Mo; H to 1 Mo and 1 Si"}}, "at_the_top": {"bonds_to_the_slab_Å": {"C1–Si(s)": [1.89, 1.95], "C3–Si(s)": [1.92], "C3–Mo(s)": [2.42], "C4–Mo(s)": [2.37], "C6–Si(s)": [1.9], "C6–Mo(s)": [2.39], "H8–Mo(s)": [1.89]}, "own_bonds_Å": {"C1–H2": 1.1, "C1–C3": 1.5, "C3–C4": 1.4, "C4–H5": 1.1, "C4–C6": 1.44, "C6–H7": 1.1}, "bader_charge_e": -2.77, "bader_charges_e": {"C1": -1.23, "H2": 0.04, "C3": -0.73, "C4": -0.1, "H5": 0.04, "C6": -0.77, "H7": 0.06, "H8": -0.08}, "work_function_eV": {"clean": 5.07, "with_it": 4.3}, "d_band_centre_of_the_bonded_atoms_when_clean_eV": -0.1, "largest_move_of_a_slab_atom_Å": 0.62, "wavenumbers_cm-1": "837i 273 319 371 417 433 498 548 627 678 690 814 858 993 1014 1064 1108 1228 1262 1408 1432 2970 3002 3010", "structure_Å": "C1 0.00 0.00 1.09; H2 0.08 0.16 2.18; C3 -0.70 -1.25 0.66; C4 -0.27 -2.44 1.27; H5 0.46 -2.34 2.09; C6 -0.65 -3.76 0.85; H7 -0.27 -4.54 1.53; H8 0.25 -4.32 -0.14; Si(s) -0.46 1.37 -0.11; Si(s) 1.55 -0.41 -0.03; Mo(s) 0.38 -2.64 -1.00; Si(s) -1.74 -0.98 -0.93; Si(s) -2.35 -4.14 0.11"}}, "notes": ["No barrier was sought between the gas and its adsorbed state."], "run_times": ["a search for a fragment's poses with the learned potential PET-MAD (68 atoms): 698 s on 16 vCPUs (Intel Xeon).", "a search for a step's saddles with the learned potential PET-MAD (68 atoms): 803 s on 16 vCPUs (Intel Xeon).", "rev-vdW-DF2 search for a saddle and its ends in our DFT code, with the learned potential PET-MAD choosing the steps (68 atoms): 270 s on 16 vCPUs (AMD EPYC).", "rev-vdW-DF2 relaxation of a slab in our DFT code (60 atoms): 35 s on 16 vCPUs (Intel Xeon).", "rev-vdW-DF2 single point on a slab in our DFT code, with a search for lower electronic states, 3 runs (60 to 68 atoms): 17 to 202 s each on 16 vCPUs (AMD EPYC).", "r²SCAN+rVV10 single point on a slab in our DFT code, with a search for lower electronic states, 2 runs (60 to 68 atoms): 61 to 66 s each on 16 vCPUs (AMD EPYC).", "optB88-vdW single point on a slab in our DFT code, with a search for lower electronic states, 2 runs (60 to 68 atoms): 36 to 101 s each on 16 vCPUs (Intel Xeon).", "RPBE single point on a slab in our DFT code, with a search for lower electronic states, 2 runs (60 to 68 atoms): 24 to 34 s each on 16 vCPUs (AMD EPYC, Intel Xeon).", "searches for saddles and their ends with a learned potential, and not DFT (68 atoms): 15 s on one shared H100.", "rev-vdW-DF2 force constants of an adsorbate by finite differences in our DFT code, 2 runs (68 atoms): 212 to 546 s each on 16 vCPUs (AMD EPYC, Intel Xeon)."]}